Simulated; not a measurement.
{"formula": "Cs2TbYS4", "space_group": "P-3m1", "property": "refractive index and optical absorption", "method": {"name": "r²SCAN+rVV10 by independent particles, moved to HSE06's gap, without excitons, local fields, phonons or spin–orbit coupling", "program": "our DFT code", "known_error": "We have no test with 4f electrons held in the core, and in our tests on 54 other crystals with direct gaps over 1.2 eV, it missed the refractive index measured below the gap by 3% on average."}, "notes": ["The 4f electrons of Tb are held in the core, so every transition from or to them is missing, and the real crystal can absorb light below these onsets.", "The onsets share the error of HSE06's gap. In our tests on six semiconductors with 4f electrons in the core, HSE06's gap was narrower than the measured one, mostly an edge of absorption, by 0.35 eV on average and by up to 0.6.", "The remaining notes are on the crystal's structure and ground state.", "Tb is calculated as trivalent, with its 4f electrons held in the core, so their moment and levels are left out. Its PAW file is pslibrary's, regenerated with an added f projector that was set by agreement with VASP.", "The gap in r²SCAN+rVV10 is usually too narrow, but the 4f levels that are left out, above all Pr's and Tb's, can really lie inside a wide gap, and make the real one narrower still."], "structure": {"cell": {"a": 4.066, "c": 16.018}, "sites": [["Cs", "2d", "1/3", "2/3", 0.2503], ["Tb", "1a", 0, 0, 0], ["Y", "1b", 0, 0, 0.5], ["S", "2d", "1/3", "2/3", 0.5916], ["S", "2d", "1/3", "2/3", 0.9078]], "relaxed_in": "r²SCAN+rVV10", "starting_structure": "a calculated one from the Open Quantum Materials Database"}, "values": {"refractive_index_at_long_wavelengths": 2.17, "electronic_permittivity": 4.72, "refractive_index_at_589_nm": 2.27, "refractive_index_at_589_nm_by_polarisation": {"across c": 2.29, "along c": 2.23}, "birefringence_at_long_wavelengths": 0.049, "birefringence_at_589_nm": 0.061, "abbe_number": 16, "onset_of_direct_absorption_at_1_per_μm_eV": 3.75, "onset_above_band_gap_eV": 0.66, "onset_of_direct_absorption_at_10_per_μm_eV": 3.9, "direct_absorption_at_589_nm_per_μm": 0, "efficiency_of_an_ideal_solar_cell_0.5_μm_thick_by_direct_absorption_percent": 0.3}, "ground_state": {"method": "r²SCAN+rVV10", "program": "our DFT code", "energy_above_hull_meV_per_atom": 0, "magnetic_order_without_4f_moments": "none"}, "notes_on_the_results": {"notes": ["Every transition is moved up by 0.65 eV, which makes the least direct gap 3.75 eV, as in HSE06. The band gap in HSE06 is 3.09 eV, and without phonons nothing is absorbed between the two.", "The transition across r²SCAN+rVV10's least direct gap, at M, is allowed: its Kane energy 2|p|²/m is 2.45 eV, as a mean over polarisations (2.1 across c and 3.2 along c). That is summed over the 2 transitions within about 0.03 eV of the lowest.", "Up to 11 eV, the mean ε₂, smoothed by 0.1 eV, has peaks of 5.3 at 4.6 eV, 8.4 at 7.0 eV and 8.2 at 7.8 eV.", "Sunlight (AM1.5G) offers 1.4 mA/cm² above the band gap of 3.09 eV, of which a film 500 nm thick on a mirror, with no reflection at its front, absorbs 0.1 by direct transitions. With only the radiative loss of a perfect absorber with that gap, a film's efficiency would be 0.3%. With so indirect a gap a real film also absorbs with a phonon's help, as silicon does, and could be far more efficient."]}, "run_times": {"this_property": ["Our DFT code, HSE06 single point (8 atoms, 72 k-points): 30 s on 16 vCPUs (Intel Xeon).", "Our DFT code, r²SCAN+rVV10 single point with independent-particle optics (8 atoms, 98 k-points, 84 bands, k·p interpolation between the k-points): 23 s on 4 vCPUs (AMD EPYC).", "Our DFT code, r²SCAN+rVV10 single point with independent-particle optics (8 atoms, 98 k-points, 1 k-point for the optics, 28 empty bands): 13 s on 4 vCPUs (AMD EPYC).", "Together these used 10 vCPU-minutes."]}}